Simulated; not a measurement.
{"property": "capture of carriers at a defect's level", "host": "Hf₀.₅Zr₀.₅O₂ in hafnia's polar orthorhombic form, with Hf and Zr in alternate (001) planes", "formula": "HfZrO4", "space_group": "Pc", "defect": "Al on a site of Hf next to a vacancy of O", "symbol": "Al_Hf–v_O", "level": "(+2/+1)", "lies_on": "site 3 of O's 4 kinds (2 Hf and 2 Zr at a mean 2.19 Å in the crystal)", "method": "Every value is calculated by DFT, and not measured, in our plane-wave PAW DFT code. Each is under its method's name: the screened hybrid HSE06; DD-r²SCAN, which is r²SCAN with a share of 1/ε∞ = 0.205 of unscreened exact exchange; the middle-range hybrid HISS; or plain r²SCAN, whose gap is too narrow. The cell has 144 sites, on r²SCAN's lattice, with one mean-value k-point and smooth cutoffs centred on 510 eV (HSE06 and HISS) and 540 eV (DD-r²SCAN and r²SCAN). Each charge's start came from a search of many sites, shapes and spins in r²SCAN and HSE06, on an earlier build. HSE06 relaxed those starts. To find two states that a downhill path joins, one charge's structure is then given the other charge and relaxed. Each method relaxed both states at those spins, and followed each along the line through the minima, with closed shells kept unpolarised. Lower electronic states were searched for at both minima's structures, and not at the other points. The points take a looser SCF tolerance than the default, which moved a test's energy by under 0.2 meV. Where the carrier leaves its orbital on the defect, the difference of the two curves is extended as a straight line. Levels have Kumagai and Oba's correction (Phys. Rev. B 89, 195205), and count from that method's own band edges. The ions beyond the cell are added, as a second vibration that a point charge displaces, to the relaxation energies, Huang–Rhys factors, light, barriers and cross-sections. Cross-sections follow Alkauskas, Yan and Van de Walle (Phys. Rev. B 90, 075202), on each method's anharmonic curves. All take HSE06's electron–phonon coupling with the bands within 26 meV of the edge, uncorrected for the cell's charge, and a point charge's Sommerfeld factor at HSE06's harmonic mean mass. That analysis is by our own code. There is no spin–orbit coupling, dispersion term, vibrational entropy or narrowing of the gap by vibrations.", "lab_check": {"result": "This kind missed most of the marks that were set before it was compared with measurements. Only its levels passed. The figures are HSE06's, mostly for Si, Ge and GaN, and no gate oxide or silicon nitride was checked.", "levels": "Passed in HSE06 and DD-r²SCAN, and missed in the other two. 55 of 57 were found, and missed by 0.13 eV on average (10% of the gap), and by up to 0.67. DD-r²SCAN's missed by 0.13, HISS's by 0.18 and r²SCAN's by 0.28. Differences within a host missed by 0.14 eV, which is 90% of their mean size, though those over 0.2 eV had the right sign in 93% of pairs. The only three in oxides (Ga₂O₃ and ZnO) were all about 0.4 eV too shallow (34 to 71% of their depth). HSE06's gaps of GaN and AlN are 8% too narrow, and the other hybrids' 5 to 16% too wide. Oxides' gaps may be further off.", "relaxation_energies": "Missed. 20 were too large by 0.17 eV on average (53% of the measured mean), as an offset and not a factor, and the other hybrids' were larger still. In GaN about 0.07 eV of that comes from how the measured ones are defined. Changes within a host were good to 28%, and those over 0.1 eV had the right sign in 96% of pairs. Ten phonon energies were 37% too low, largely as they leave out the ions beyond the cell.", "light": "Missed. All 16 energies were too low, by 0.45 eV on average (17%; DD-r²SCAN's missed by 12% and HISS's by 11%) and by up to 1.3 in ZnO, though changes over 0.2 eV within a host all had the right sign. Ten widths in GaN were within 11% on average, but their order was unreliable.", "cross_sections": "Missed badly. 30 of 44 got a value. The 16 that release under three times their relaxation energy were off by a median factor of 10, and by up to 10⁵. The other 14 were off by a median factor of about 6,000, and by up to 10¹⁰ or more, nearly all too low, as were all 7 at attractive centres.", "barriers": "Missed. The cross-sections' own had a value for only 11, which missed by 0.02 eV on average, or as much as their size. Of the 16 classical barriers on the curves, 8 were under 0.1 eV, and the rest were 0.12 to 2.3 eV. So a high barrier or a small cross-section here doesn't show that the real capture is slow."}, "known_error": "A random sample, of 69 levels of 25 defects, was repeated in HSE06 in a cell about twice as large, at one k-point. In gaps over 2 eV the levels moved by 0.3% of the gap on average, the relaxation energies by 1.5% of their mean and the barriers by 5% of theirs. In narrower gaps those were 1.3%, 7% and 27%, the last mostly in a few cases. Cross-sections typically moved under twofold, but at worst by over 10⁵ (in Ge). By the later, fuller set of those repeats, about one in nine distances between the minima, and one in seven Huang–Rhys factors, moved by 10% or more. Searching 26 crossings in all coordinates changed their barriers by about 20% of their mean, and lowered 5 by over 0.1 eV. In a small cell, VASP's HSE06 repeated 172 sums of the two relaxation energies to 0.3% of their mean in the wider gaps, and to 0.5% in the narrower. In one more it ended in another electronic state, and was 55% higher. A barrier that rests on an extended curve is rough. Searching 61 defects again, with three times the random moves, found a lower state at 7 of their 183 stable charges (4%).", "definitions": "Q is the mass-weighted distance along the straight line from the higher charge's minimum (x = 0) to the lower's (x = 1). A charge's relaxation energy is its energy at the other's structure above its own minimum. Its phonon energy is from the cell's curvature along Q about that minimum, and its Huang–Rhys factor counts the phonons in its relaxation. A barrier on the curves is the least classical energy at which the two states meet, with the carrier at its band's edge. Tunnelling or a crossing off the line can make a real activation energy far lower, and a repulsive centre's field adds to it. Marcus's is (released − λ)²/4λ, for the mean relaxation energy λ, where the two are within twofold. A capture is inverted if it releases more than the final charge's relaxation energy. Light's energies are vertical ones, between the level and that band's edge. They're given where they lie in the gap and both charges keep the carrier on the defect, and don't show that it glows. A width is at half height, for a Gaussian. It takes one vibration along the line for all those in the cell, and so is narrower than they would give wherever soft and stiff ones both take part. A cross-section is for direct capture by many phonons alone, into one final structure, and is the coefficient over √(3kT/m), with the density-of-states mass. It leaves out capture through excited or hydrogen-like states, other vibrations, Auger capture and light, so a real one can be far larger. The carrier is taken to be in its band, though many oxides trap holes by themselves. A host's atom between the sites, with an empty site beside it, has sometimes just swung aside by about 1 Å, with its bonds whole. A small v is a vacancy.", "notes_with_values_in_HSE06_unless_they_name_another_method": ["In this host HSE06 traps a hole with no defect, about 0.35 eV from its band's edge. So a defect binds one only by as much as its level is deeper than that.", "Some of these results are doubtful; see the notes after them."], "band_gap_eV": {"HSE06": 5.62, "DD-r²SCAN": 6.33, "HISS": 6.49, "r²SCAN": 4.47}, "level_above_valence_band_eV": {"HSE06": 0.78, "DD-r²SCAN": 1.18, "HISS": 1.3, "r²SCAN": 0.13}, "distance_between_the_minima_u½Å": {"HSE06": 3.41, "DD-r²SCAN": 3.43, "HISS": 3.46, "r²SCAN": 2.97}, "longest_move_of_an_atom_Å": {"HSE06": 0.22, "DD-r²SCAN": 0.23, "HISS": 0.25, "r²SCAN": 0.19}, "part_of_each_relaxation_energy_from_ions_beyond_the_cell_eV": 0.29, "states": [{"charge": 2, "net_spin_μB": 1, "structure_in_HSE06": "One Al lies 0.32 Å from a 7-fold site of Hf, with 6 O at 1.91 to 1.96 Å. A 4-fold site of O is empty, 2.52 Å from the Al.", "relaxation_is_a_rough_one_from_an_extended_curve_in": "HSE06 and r²SCAN", "relaxation_energy_eV": {"HSE06": 1.25, "DD-r²SCAN": 1.31, "HISS": 1.54, "r²SCAN": 0.95}, "phonon_energy_meV": {"HSE06": 27, "DD-r²SCAN": 28, "HISS": 30, "r²SCAN": 26}, "Huang_Rhys_factor": {"HSE06": 39.0, "DD-r²SCAN": 40.0, "HISS": 45.0, "r²SCAN": 29.0}}, {"charge": 1, "net_spin_μB": 0, "structure_in_HSE06": "One Al lies on a 7-fold site of Hf, with 6 O at 1.90 to 2.13 Å. A 4-fold site of O is empty, 2.48 Å from the Al.", "relaxation_energy_eV": {"HSE06": 1.56, "DD-r²SCAN": 1.59, "HISS": 1.66, "r²SCAN": 1.32}, "phonon_energy_meV": {"HSE06": 33, "DD-r²SCAN": 33, "HISS": 33, "r²SCAN": 33}, "Huang_Rhys_factor": {"HSE06": 43.0, "DD-r²SCAN": 43.0, "HISS": 45.0, "r²SCAN": 35.0}}], "electron_capture": {"reaction": "Al_Hf–v_O(+2) + e⁻ → Al_Hf–v_O(+1)", "centre": "attractive", "energy_released_eV": {"HSE06": 4.84, "DD-r²SCAN": 5.15, "HISS": 5.19, "r²SCAN": 4.33}, "Marcus's_barrier_eV": {"HSE06": 2.09, "DD-r²SCAN": 2.35, "HISS": 2.02, "r²SCAN": 2.26}, "emitted_light_eV": {"HSE06": 3.28, "DD-r²SCAN": 3.55, "HISS": 3.53, "r²SCAN": 3.01}, "its_width_at_0_K_eV": {"HSE06": 0.59, "DD-r²SCAN": 0.58, "HISS": 0.59, "r²SCAN": 0.57}, "doubts_on_the_cross_section": "In HSE06 the capture releases over three times its relaxation energy, where one vibration gives far too little, and other routes usually take over. An attractive centre often captures much faster through its hydrogen-like states.", "direct_multiphonon_cross_section_at_300_K_cm²": {"HSE06": "under 1e-24", "DD-r²SCAN": "under 1e-24", "HISS": "under 1e-24", "r²SCAN": "under 1e-24"}, "in_HSE06": {"coupling_eV_per_u½Å": 0.0043, "coupling_taken_at": "Al_Hf–v_O(+2)", "Sommerfeld_factor_at_300_K": 18.0}}, "hole_capture": {"reaction": "Al_Hf–v_O(+1) + h⁺ → Al_Hf–v_O(+2)", "centre": "repulsive", "energy_released_eV": {"HSE06": 0.78, "DD-r²SCAN": 1.18, "HISS": 1.3, "r²SCAN": 0.13}, "barrier_rests_on_an_extended_curve_in": "HSE06, DD-r²SCAN and r²SCAN", "barrier_on_the_curves_eV": {"HSE06": 0.06, "DD-r²SCAN": 0.01, "HISS": 0.01}, "Marcus's_barrier_eV": {"HSE06": 0.07, "DD-r²SCAN": 0.01, "HISS": 0.01, "r²SCAN": 0.22}, "absorbed_light_that_frees_the_carrier_eV": {"HSE06": 2.34, "DD-r²SCAN": 2.78, "HISS": 2.96, "r²SCAN": 1.45}, "direct_multiphonon_cross_section_at_300_K_cm²": {"HSE06": 1.1e-16, "DD-r²SCAN": 6e-16, "HISS": 5.3e-16, "r²SCAN": 3.5e-19}, "its_range_among_the_hybrids_in_decades": 0.7, "in_HSE06": {"coupling_eV_per_u½Å": 0.038, "coupling_taken_at": "Al_Hf–v_O(+2)", "Sommerfeld_factor_at_300_K": 0.016, "coefficient_at_300_K_cm³_per_s": 8.4e-10, "cross_section_cm²": {"150 K": 2.1e-17, "450 K": 2.5e-16}, "its_activation_energy_near_300_K_eV": 0.06}}, "agreement_between_methods": {"the_level_lies": {"in the gap's lower half": "HSE06, DD-r²SCAN, HISS and r²SCAN"}, "the_lower_barrier_on_the_curves_is": {"the hole's": "HSE06, DD-r²SCAN, HISS and r²SCAN"}, "the_electron's_capture_is": {"inverted": "HSE06, DD-r²SCAN, HISS and r²SCAN"}, "the_hole's_capture_is": {"not inverted": "HSE06, DD-r²SCAN, HISS and r²SCAN"}, "range_of_λ_among_the_hybrids_as_percent_of_its_mean": 13}, "atoms_in_HSE06": {"orbital_that_takes_the_carrier": "By Löwdin's projections at x = 0.5 and one k-point, which can make like atoms differ, it has 61% on O3 (mostly p), 16% on O6 (mostly p) and 8% on O10 (mostly p), and 3% on the half of the atoms that is furthest from the defect.", "bonds_and_near_distances_that_change_most_Å_from_+2_to_+1": ["O3–Hf4 2.493 → 2.178", "O3–O6 2.40 → 2.66", "Hf2–O2 2.520 → 2.761", "Zr3–O3 2.361 → 2.158", "O5–Al1 1.946 → 2.130", "Zr1–Al1 4.348 → 4.215", "O12–Zr3 2.209 → 2.332", "O10–Hf3 2.249 → 2.132", "Hf1–Al1 3.839 → 3.907", "Zr2–Al1 3.690 → 3.714"], "shortest_distances_between_a_vacancy's_neighbours_Å": ["Hf–Zr 3.67 → 3.67 (3.43 in the perfect crystal)", "Zr–Al 3.69 → 3.71 (3.48 in the perfect crystal)", "Zr–Zr 3.82 → 3.81 (3.54 in the perfect crystal)", "Hf–Zr 3.83 → 3.81 (3.48 in the perfect crystal)", "Hf–Al 3.84 → 3.91 (3.53 in the perfect crystal)", "Zr–Al 4.35 → 4.21 (3.90 in the perfect crystal)"], "columns": "atom | place at x = 0, in Å from the defect's middle | move to x = 1, in Å | moments at x = 0 and 1, in μB | Bader charges likewise", "nearest_atoms": ["Al1 | 0.90 0.48 0.74 | -0.08 0.18 -0.11 | 0.01 0.00 | 2.59 2.59", "O1 | 1.19 1.48 2.34 | 0.00 0.03 -0.05 | 0.00 0.00 | -1.45 -1.46", "O2 | 1.45 -0.68 -0.70 | -0.15 0.12 -0.06 | 0.00 0.00 | -1.47 -1.47", "O3 | -0.11 1.84 -0.20 | -0.12 0.16 -0.01 | 0.72 0.00 | -0.98 -1.49", "O4 | -0.61 -0.51 1.45 | -0.05 0.04 0.00 | 0.00 0.00 | -1.48 -1.47", "O5 | 1.96 -0.78 1.77 | -0.01 0.00 -0.04 | 0.00 0.00 | -1.45 -1.42", "O6 | 2.28 1.57 -0.12 | 0.10 -0.01 -0.01 | 0.16 0.00 | -1.36 -1.44", "Zr1 | -2.38 0.61 -2.10 | -0.01 0.01 0.02 | 0.00 0.00 | 2.70 2.70", "O7 | -0.70 -0.46 -3.02 | -0.01 0.00 -0.03 | 0.00 0.00 | -1.41 -1.41", "Zr2 | 0.44 -1.95 -2.00 | -0.02 0.02 0.00 | 0.00 0.00 | 2.72 2.71", "Hf1 | -2.04 -1.98 0.69 | -0.02 0.01 0.00 | 0.00 0.00 | 2.77 2.76", "O8 | -0.32 -2.77 -0.24 | -0.01 0.01 0.01 | 0.00 0.00 | -1.39 -1.39", "O9 | -3.37 -0.85 -0.74 | 0.00 -0.02 0.00 | 0.00 0.00 | -1.42 -1.42", "O10 | -2.69 1.51 -0.23 | -0.17 0.01 -0.01 | 0.07 0.00 | -1.35 -1.37", "Hf2 | 3.29 -1.87 0.55 | 0.02 -0.02 0.04 | 0.00 0.00 | 2.79 2.77", "Zr3 | 0.36 3.22 -2.06 | -0.03 -0.06 0.11 | 0.00 0.00 | 2.75 2.75", "Hf3 | -4.56 0.51 0.53 | -0.03 0.01 0.00 | 0.00 0.00 | 2.79 2.79", "Hf4 | -2.00 3.25 0.61 | 0.09 -0.09 -0.06 | 0.00 0.00 | 2.78 2.79", "O11 | 4.99 2.15 -0.23 | 0.05 0.02 0.01 | 0.01 0.00 | -1.38 -1.38", "O12 | 1.91 4.21 -3.28 | 0.01 0.01 0.01 | 0.00 0.00 | -1.38 -1.38"]}, "curves_in_HSE06": {"columns": "x | Q in u½Å | the cell's energy in eV above its own minimum, of Al_Hf–v_O(+2) | of Al_Hf–v_O(+1). Brackets mark a point that the curve leaves out, as one charge's electrons are changing their state there or before it, and a dash one that wasn't obtained.", "points": ["-1.48 | -5.06 | 2.624 | 7.184", "-1.11 | -3.80 | 1.418 | 5.263", "-0.75 | -2.54 | 0.613 | 3.654", "-0.37 | -1.27 | 0.147 | 2.316", "0.00 | 0.00 | 0.000 | 1.276", "0.25 | 0.85 | 0.064 | 0.740", "0.50 | 1.71 | 0.251 | 0.340", "0.75 | 2.56 | 0.545 | 0.088", "1.00 | 3.41 | (0.889) | 0.000", "1.32 | 4.50 | (1.133) | 0.159", "1.61 | 5.50 | – | 0.625", "1.89 | 6.46 | – | 1.430", "2.17 | 7.39 | – | 2.636"]}, "host_crystal": {"primitive_cell_Å": ["0.0000 5.0511 0.0000", "-0.0077 0.0000 5.0781", "5.2654 0.0000 -0.0080"], "supercell_matrix": [[-2, 1, -1], [1, -2, -1], [-1, -2, 1]], "nearest_image_Å": 12.5, "means_over_directions_in_r²SCAN": {"optical_permittivity": 4.88, "static_permittivity": 23.6, "mean_longitudinal_optical_phonon_meV": 83}, "masses_of_one_band_and_valley_in_HSE06": {"electron": {"density_of_states": 1.8, "harmonic_mean": 1.8}, "hole": {"density_of_states": 2.5, "harmonic_mean": 1.7}}}, "notes_on_the_results": {"notes_with_values_in_HSE06_unless_they_name_another_method": ["This Al_Hf–v_O(+1) lies 0.24 eV above the lowest that was found at that charge, which lies on site 2 of O's 4 kinds (2 Hf and 1 Zr at a mean 2.11 Å in the crystal). The level between the two charges' lowest states, which needs a change of site, is at 0.54 eV from the valence band's edge.", "In DD-r²SCAN the carrier changes its orbital on the defect between the minima. The curves keep to one orbital, so barriers beyond that change are less sure."]}, "run_times": ["HSE06 relaxation and search for lower electronic states in our DFT code, 4 runs (143 atoms): 27 to 52 s each on one H100.", "HSE06 in our DFT code: both charges' relaxations, the points of both curves, and the searches for lower electronic states (143 atoms): 211 s on one H100.", "HSE06 relaxation of the perfect supercell, and band edges in the primitive cell, in our DFT code (144 atoms): 24 s on one H200.", "HSE06 electron–phonon couplings with the band edges in our DFT code (143 atoms): 140 s on one H100.", "DD-r²SCAN in our DFT code: both charges' relaxations, the points of both curves, and the searches for lower electronic states (143 atoms): 262 s on one H100.", "DD-r²SCAN relaxation of the perfect supercell, and band edges in the primitive cell, in our DFT code (144 atoms): 24 s on one H200.", "HISS in our DFT code: both charges' relaxations, the points of both curves, and the searches for lower electronic states (143 atoms): 279 s on one H100.", "HISS relaxation of the perfect supercell, and band edges in the primitive cell, in our DFT code (144 atoms): 34 s on one H200.", "r²SCAN in our DFT code: both charges' relaxations, the points of both curves, and the searches for lower electronic states (143 atoms): 926 s on 32 vCPUs (AMD EPYC 9755).", "r²SCAN relaxation of the perfect supercell, and band edges in the primitive cell, in our DFT code (144 atoms): 17 s on 32 vCPUs (AMD EPYC)."]}